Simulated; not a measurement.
{"formula": "AuF4", "space_group": "Fdd2", "property": "lattice thermal conductivity", "of": {"temperature_K": 600}, "method": {"name": "the phonons' Boltzmann equation with three-phonon, four-phonon and isotope scattering but none by spins, and wave-like tunnelling between branches, on forces from r²SCAN", "program": "The DFT code, phono3py 4.13 and FourPhonon 1.3, with our own scripts for the force constants", "known_error": "In our tests near 300 K, some in PBEsol, crystals that were too anharmonic for this method or had imaginary modes came out at 0.3 to 4 times the measured value."}, "notes": ["An element's sites are numbered in the order in which the structure lists them.", "Wavevectors q are in the reciprocal axes of the conventional cell.", "The values leave out spin–orbit coupling.", "The remaining notes are on the crystal's structure and ground state.", "r²SCAN can choose the wrong magnetic order, or give one to a crystal that really has none."], "caution": "Some of these results are doubtful; see the notes after them.", "structure": {"cell": {"a": 9.63, "b": 10.308, "c": 5.6}, "sites": [["Au", "8a", 0, 0, 0], ["F", "16b", 0.115, 0.0765, 0.2564], ["F", "16b", 0.116, 0.0756, 0.7658]], "relaxed_in": "r²SCAN", "starting_structure": "a calculated one from the Alexandria database"}, "values": {"conductivity_W_per_m_K": null}, "ground_state": {"method": "r²SCAN", "program": "dft", "energy_above_hull_meV_per_atom": 39, "magnetic_order": "antiferromagnetic"}, "notes_on_the_results": {"notes": ["Those differ slightly, which adds to the error of any difference between the runs, and can by itself fail a check.", "The conductivity isn't settled, since at 600 K the calculated widths of its phonons are on average 14.1% of their frequencies, and we trust this perturbation theory only up to 8%. Without four-phonon scattering, whose calculated rates are unsure once they are so high, the mean width would be 6.5%. The fitted force constants give no imaginary phonon.", "The solution itself came to 0.77 W/(m K), as a mean over directions. That and the figures below may be far off, and count as no values. In our tests, crystals that were too anharmonic mostly came out at 0.4 to 0.9 times their measured conductivities, but CuI at 4 times. The force constants were fitted to the forces in 70 randomly displaced supercells, with Born charges found by perturbation theory with PBEsol+U, on the crystal as relaxed in that, with a U of 2.5 eV on Au.", "By direction, the solution came to 0.80 W/(m K) along a, 0.88 along b and 0.62 along c.", "The forces are those of the antiferromagnetic state that was calculated, at 0 K. Its spins then have less symmetry than the crystal, so the fit averages the force constants over their domains, and misses the harmonic forces by 3.1%. Heat that the spins carry is left out, and so is their scattering of phonons. That scattering would lower the lattice's part, above all where the spins are disordered. In our test at 300 K, MnF₂, MnO and MnTe, and NiO and Fe₂O₃ with a U, came out at 0.7 to 1.4 times their measured conductivities, but Cr₂O₃ at 3.4 times.", "The heat capacity is 2.84 MJ/(m³ K). In displacements as large as classical thermal motion's, the cubic forces are 26% of the harmonic ones. The strongest bonds set that figure, which says little of a loosely held atom. Over all the modes, most of which carry little heat, the phonons' widths are on average 14.1% of their frequencies, and would be 6.5% without four-phonon scattering. Four-phonon collisions make 36% of the scattering of those that carry the heat.", "Half of the heat is carried by phonons below 31 cm⁻¹, and nine tenths below 104, in a spectrum that reaches 639 and whose widest gap runs from 325 to 461. Half is carried by free paths of over 4.2 nm, in modes that hold 1.1% of the heat capacity. Half is carried by phonons that are faster than 1.4 km/s, and half by those that live longer than 2.6 ps. These medians follow whichever modes still carry the heat, so more scattering can raise them.", "By frequency, in steps of 20 cm⁻¹ from zero, the shares of the heat are 28, 41, 14, 6, 1, 1, 1, 1, 1 and 0%, with 5% above 200. By branch, counted from the lowest at each wavevector, the first 6 carry 30, 33, 21, 4, 1 and 1%, and the other 24 together 11%.", "These are the 8 modes with the largest shares of the heat on this mesh of 900 wavevectors, each with its number of equivalent wavevectors, its frequency, speed and lifetime, and their joint share: branch 2 at q = (0, 1/5, 1/9), ×4, 14 cm⁻¹, 1.9 km/s, 13 ps, 2.3%; branch 2 at q = (0, 1/5, 0), ×2, 13 cm⁻¹, 2.0 km/s, 20 ps, 2.2%; branch 3 at q = (0, 1/5, 0), ×2, 20 cm⁻¹, 3.0 km/s, 8.6 ps, 2.1%; branch 2 at q = (1/5, 0, 0), ×2, 14 cm⁻¹, 1.9 km/s, 18 ps, 2.0%; branch 2 at q = (1/5, 0, 1/9), ×4, 16 cm⁻¹, 1.8 km/s, 11 ps, 1.8%; branch 3 at q = (1/5, 1/5, 1/9), ×8, 32 cm⁻¹, 2.9 km/s, 2.4 ps, 1.7%; branch 2 at q = (0, 0, 1/9), ×2, 8 cm⁻¹, 1.2 km/s, 41 ps, 1.6%; branch 2 at q = (1/5, 1/5, 1/9), ×8, 17 cm⁻¹, 1.6 km/s, 6.4 ps, 1.4%. The modes nearest Γ also stand for the longer waves that the mesh misses, so their shares, and those of the lowest frequencies, depend on the mesh. The four-phonon rates are sampled at random, so the lifetime and share of a mode that is scattered mostly that way can be far off.", "It would be 40% higher without four-phonon scattering, the same with one isotope of each element, and the same by relaxation times, which treat every collision as resisting the flow. Tunnelling between modes gives 45% of it, or 0.35 W/(m K), which is left out of the shares of the heat above. Our own correction for the longest sound waves, which phono3py's mesh samples poorly, gives 7% of the conductivity. In grains of 100 nm, whose walls scatter every phonon, it is 0.73 W/(m K), or 95% as much. That includes 0.35 W/(m K) of tunnelling, which was calculated again with the walls' scattering added to the modes' widths. Of the heat in those grains, tunnelling aside, half is carried below 32 cm⁻¹ and nine tenths below 119, and the lowest three branches carry 83%. With tunnelling, the conductivity within such a grain is 0.77 W/(m K) along a, 0.83 along b and 0.59 along c. Tunnelling isn't calculated again for the mean values without four-phonon scattering and with one isotope of each element, but is held at 0.35 W/(m K).", "By the fitted force constants, the lowest optical mode at Γ is 73 cm⁻¹, with 100% of its kinetic energy on F (52% on F2 and 48% on F1); and the lowest mode of the waves that double the cell, at q = (1/2, 1/2, 1/2), is 29 cm⁻¹, with 68% of its kinetic energy on Au and 32% on F (19% on F2 and 13% on F1). Under 40 cm⁻¹ the fit can be off by tens of cm⁻¹, and can hide a weak instability. A mode can be low because its atoms are heavy, so these shares needn't show which atom is held most loosely.", "At 600 K its phonons are strongly damped. Heat then also shifts their frequencies, which is left out, and can change the value by a third or more.", "A separate calculation of its harmonic spectrum, by frozen waves, found no imaginary mode at its own wavevectors.", "The remaining notes are on the crystal's structure and ground state.", "In its magnetic order, a distortion strains the crystal by up to 0.2% and shifts atoms by up to 0.01 Å, which is averaged out in the structure that is given.", "Without a U, the gap in r²SCAN of a compound with moments on an open d shell can be several times too narrow."]}, "run_times": {"this_property": ["Drawing of randomly displaced supercells: 2 s on 4 vCPUs (AMD EPYC).", "r²SCAN single point, 74 runs (spin-polarised): from 15 s (60 atoms, 6 k-points) to 98 s (100 atoms, 12 k-points) on 16 vCPUs (AMD EPYC), summing to 47 min.", "PBEsol+U single point, 10 runs (20 atoms, spin-polarised): from 11 s (18 k-points, light settings) to 23 s (32 k-points) on 4 vCPUs (AMD EPYC), summing to 2.8 min.", "PBEsol+U single point (20 atoms, 144 k-points, spin-polarised): 36 s on 16 vCPUs (AMD EPYC).", "PBEsol+U search for the lowest filling of the orbitals, 2 runs (20 atoms, 12 k-points, spin-polarised, light settings): 7 to 11 s each on 4 vCPUs (AMD EPYC).", "PBEsol+U single point, 2 runs (20 atoms, spin-polarised): 12 s (18 k-points, light settings) and 40 s (32 k-points) on 4 vCPUs (AMD EPYC).", "PBEsol+U relaxation (20 atoms, 72 k-points, spin-polarised, 8 steps): 35 s on 16 vCPUs (AMD EPYC).", "PBEsol+U single point with band energies, 3 runs (20 atoms, 144 k-points, spin-polarised): from 37 s (bands at 66 k-points) to 80 s (bands at 265 k-points) on 16 vCPUs, summing to 2.6 min.", "PBEsol+U DFPT permittivity and Born charges with their ground state (20 atoms, 144 k-points, further k-points of its own for the field's response, spin-polarised): 2.5 min on 16 vCPUs (AMD EPYC).", "phono3py and FourPhonon, phonon Boltzmann transport with three-phonon scattering and randomly sampled four-phonon processes, after a fit of force constants to given forces (10 atoms, 900 three-phonon q-points): 3.4 min on 16 vCPUs (Intel Xeon).", "Together these used 15 vCPU-hours."]}}